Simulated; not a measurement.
{"formula": "La2Ru3", "space_group": "Cmce", "property": "relaxed structure and formation energy", "method": {"name": "r²SCAN", "program": "dft", "known_error": "On alloys and other crystals with few anions or none in our tests, it missed measured formation enthalpies by 0.05 eV per atom and volumes by 1.5% on average. Its competing phases and elements may have used any of our builds. Put on one zero, their energies agreed within 0.13 meV per atom in nine of ten, but about one magnetic run in fifty ended in another state."}, "notes": ["The hull is built from a list of measured and predicted phases of these elements, in the same method. Most of those were relaxed by a learned potential and then loosely by DFT, which in a few left the potential's cell as it was.", "In our tests the cohesive energies of 22 transition metals missed by 0.4 eV per atom on average, and a compound carries its elements' errors in proportion.", "The states at the Fermi level are averaged over about 0.1 eV.", "A label such as Ru1 counts that element's sites, in the structure's order.", "The formation energy is relative to double hcp La and hcp Ru.", "Our list of phases has no other structure of this formula, so none was compared."], "structure": {"cell": {"a": 6.045, "b": 9.861, "c": 7.37}, "sites": [["La", "8f", 0, 0.1666, 0.4081], ["Ru", "4a", 0, 0, 0], ["Ru", "8e", 0.25, 0.4347, 0.25]], "relaxed_in": "r²SCAN", "before_relaxation": {"source": "a calculated one from the Alexandria database", "space_group": "Cmce", "cell": {"a": 6.062, "b": 9.866, "c": 7.392}, "sites": [["La", "8f", 0, 0.1658, 0.4041], ["Ru", "4a", 0, 0, 0], ["Ru", "8e", 0.25, 0.4262, 0.25]]}}, "values": {"formation_energy_eV_per_atom": -0.183, "energy_above_hull_meV_per_atom": 12, "cohesive_energy_eV_per_atom": 5.53, "band_gap_eV": 0.0, "states_at_fermi_level_per_eV_per_atom": 0.47, "unenhanced_sommerfeld_coefficient_mJ_per_K2_per_mol_of_atoms": 1.1, "density_g_per_cm3": 8.78, "volume_Å3_per_atom": 21.97, "magnetic_order": "none", "dimensions_of_bonding": 3, "is_polar": false, "nearest_neighbours_Å": {"Ru–Ru": 2.47, "La–Ru": 2.98}, "neighbours": {"La": "10 Ru at 2.98 to 3.51 Å and 7 La at 3.55 to 4.04 Å", "Ru1": "4 Ru at 2.47 Å and 8 La (2 at 3.36, 2 at 3.43 and 4 at 3.51 Å) [distorted icosahedron]", "Ru2": "4 Ru (2 at 2.47 and 2 at 3.02 Å, the nearest two 150° apart) and 6 La (2 at 2.98, 2 at 3.10 and 2 at 3.26 Å)"}, "lowest_mixture_of_other_formulas": [{"formula": "LaRu", "space_group": "P6_3/mmc", "share_of_atoms": 0.8, "formation_energy_eV_per_atom": -0.244, "structure_is_from": "OQMD"}, {"formula": "Ru", "share_of_atoms": 0.2}], "energy_above_that_mixture_meV_per_atom": 12}, "notes_on_the_results": {"notes": ["DFT reaches this structure both by itself and after a learned potential has taken the relaxation's first steps. No distortion of lower symmetry was looked for, except any that an order of spins or orbitals brings, so the crystal may be unstable against one.", "No lower state came from starting with parallel spins."]}, "run_times": {"relaxation_and_ground_state": ["The learned potential PET-MAD, first guess at the structure, which DFT may not use (10 atoms): 12 s on 4 vCPUs (Intel Xeon).", "r²SCAN single point, 6 runs (10 atoms): from 12 s (144 k-points, light settings) to 29 s (384 k-points) on 4 vCPUs (AMD EPYC), summing to 2.1 min.", "r²SCAN relaxation (10 atoms, 180 k-points, 6 steps): 13 s on 16 vCPUs (AMD EPYC).", "r²SCAN relaxation (10 atoms, 72 k-points, 4 steps): 19 s on 4 vCPUs (AMD EPYC).", "r²SCAN single point with band energies (10 atoms, 192 k-points, bands at 193 k-points): 20 s on 16 vCPUs (AMD EPYC).", "Together these used 19 vCPU-minutes."]}}